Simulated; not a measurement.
{"material": "amorphous SiO₂/largely crystalline HfO₂ with an oxide layer of Zr, at 3.6×10¹⁴ cations/cm²", "family": "thinner and thicker dipole layers between amorphous silica and largely crystalline hafnia", "design": {"dopant": "Zr", "codopant": null, "share": 50, "cations": 4}, "added_cations_1e14_per_cm2": {"Zr": 3.63}, "method": "Learned potentials made this structure. NEP89 quenched the two films, and PET-MAD relaxed them, and then, with every mass set to 25 u, melted the middle of the stack at 5000 K, held it at 3200 K for 4.5 ps, cooled it to 1400 K in 9 ps and then to 100 K, and relaxed it. r²SCAN at 500 eV (PAW, Γ point, dipole correction) then relaxed it for up to 12 steps, towards 0.12 eV/Å. Atoms tagged 0 stayed where the potentials put them, and those tagged 2 moved as one body. The undoped stacks' and crystalline oxides' values were calculated beforehand in the DFT code, with the same PAW files. A threshold shift is the vacuum step of a blank, which is the same stack with a layer of HfO₂, less this stack's. The blank's layer has as many cations as this one. What HSE06 adds to the blank is taken from a blank with eight. No cell was tested for whether bonds still join the silica to the hafnia.", "check_against_measurements": "At this dose the method failed its check. With La, Al and Y, mean shifts from the blank were 0.165 V off, where predicting no shift gives 0.166, though the three came out in the measured order. From the stack with no layer, which wasn't the check's zero, they were 0.05 V off. The measured values were interpolated or scaled from other doses, and the other elements and quantities are unchecked at this one. No measured shift was compared for Zr.", "limits": "There is no silicon channel, gate metal or fixed charge, and the layer was put at the interface by hand. The potentials have no explicit long-range electrostatics. PET-MAD's energies favour large dipoles more than r²SCAN's do, so it probably exaggerates differences between layers. The slab's free faces can set its gap. The melt's height is fixed by an assumed volume for each oxide, which the added thickness mostly repeats.", "note": "This is one small glass. Its step scatters from glass to glass by 0.6 to 1.2 V, depending on the layer, so only the mean of many is a prediction. A state's shares are as the DFT code divides it among the atoms, and another division would give other shares.", "zero_of_the_shifts": "The blank only adds HfO₂ to HfO₂, which should shift nothing, yet its vacuum step lies 0.21 ± 0.05 V from that of the stack with no layer, for an unknown cause. So the zero of these shifts is unsure by about that much, and those from the blank were mostly more negative than the measured ones. This layer's mean shift is negative from the blank and positive from the stack with no layer, so the calculation doesn't show which way it moves a threshold.", "threshold_shift_of_all_cells_V": {"mean": -0.005, "standard_error": 0.066, "cells": 126, "mean_from_the_stack_with_no_layer": 0.207}, "r2SCAN": {"vacuum_step_hafnia_less_silica_eV": -1.336, "slab_gap_eV": 4.264, "highest_filled_state_shares": {"O": 0.95, "Si": 0.03, "Hf": 0.0, "Zr": 0.01}, "lowest_empty_state_shares": {"O": 0.4, "Si": 0.0, "Hf": 0.6, "Zr": 0.0}, "threshold_shift_V": -0.086, "largest_force_left_eV_per_angstrom": 0.088, "dopants": {"Zr": {"effective_coordination_number": 4.81, "oxygen_bond_angstrom": 2.054, "share_of_its_oxygens_on_Si": 0.65, "share_of_its_oxygens_on_Hf": 0.29}}, "Si_O_Si_bridges": 41, "oxygens_on_one_Si": 13, "O_O_bonds": 0}, "HSE06_on_that_structure": {"vacuum_step_hafnia_less_silica_eV": -1.438, "slab_gap_eV": 5.372}, "structure_from_the_learned_potentials": {"cell_angstrom": [10.5, 10.5, 28.0], "elements": "O Si Si Si O O O Si O O O O O O O Si O O Si Si O O Si O O Si O O Si O Si O Si O Si O O O Si O O O O O Si Si O O O Si O O O O Si O O Si O O O O O Si O Si O Si Si Si O O O O Hf O O O Hf Hf O Hf O Hf Hf O O Hf O O O O Hf O O O O Hf Hf O O O Hf O O Hf O O O O Hf O Hf Hf O O Hf Hf Hf O O O O O O O O O Hf O O Hf Hf Hf Hf O O O O Hf O O O O Zr O O Zr O O O O O Zr Zr O", "tags": "000101011001010100111011011100010111100000010000100101010111101011000101121212111112222212121112122222221121222112121211212212111121221211222111111111111111", "positions_angstrom": [[7.743, 0.365, 5.821], [9.655, 6.299, 8.44], [7.18, 1.645, 6.696], [8.268, 7.166, 11.148], [1.966, 5.513, 6.023], [2.624, 4.092, 9.885], [10.245, 7.582, 7.654], [2.904, 9.286, 10.521], [2.79, 0.452, 11.046], [6.762, 8.245, 5.626], [7.498, 1.3, 8.274], [7.863, 1.734, 12.05], [8.402, 5.485, 7.789], [4.328, 1.172, 13.59], [0.429, 5.288, 8.361], [8.606, 2.188, 13.466], [3.124, 0.401, 7.047], [3.268, 7.054, 7.785], [2.321, 8.679, 13.438], [2.077, 3.61, 11.31], [6.855, 7.665, 10.456], [9.973, 4.476, 6.069], [5.313, 7.514, 10.882], [4.466, 8.88, 10.546], [5.882, 6.712, 7.614], [0.153, 7.026, 14.82], [9.006, 8.363, 11.888], [7.34, 10.278, 10.361], [1.796, 0.036, 7.917], [5.55, 1.588, 6.496], [4.544, 6.226, 8.372], [0.923, 2.5, 11.058], [3.195, 3.532, 8.464], [9.23, 6.618, 9.954], [0.483, 4.338, 13.696], [9.868, 3.208, 13.338], [10.195, 5.729, 13.982], [1.057, 1.199, 8.812], [6.973, 10.341, 8.823], [4.412, 6.795, 5.487], [4.245, 4.676, 7.989], [9.366, 8.758, 5.635], [4.045, 2.17, 8.572], [5.182, 7.056, 12.424], [7.913, 9.271, 6.215], [8.308, 4.665, 6.392], [7.144, 5.593, 5.588], [2.264, 9.379, 8.963], [1.426, 4.618, 12.367], [2.872, 6.86, 6.207], [5.365, 10.351, 8.465], [4.637, 6.37, 9.961], [7.734, 9.245, 7.864], [2.271, 8.419, 11.76], [6.051, 6.814, 6.002], [0.085, 10.482, 11.149], [7.751, 3.126, 6.366], [6.81, 0.551, 11.672], [3.822, 8.939, 13.946], [5.366, 1.213, 11.24], [1.409, 4.04, 14.978], [1.903, 3.441, 7.452], [7.79, 6.009, 12.219], [0.908, 4.65, 6.929], [1.734, 7.467, 14.433], [3.97, 1.386, 12.026], [0.64, 10.018, 6.946], [0.274, 8.526, 6.455], [4.538, 0.976, 7.614], [0.985, 1.039, 10.453], [1.712, 7.989, 5.817], [9.136, 0.776, 14.044], [8.314, 9.334, 16.866], [2.135, 5.863, 20.692], [9.786, 2.366, 18.376], [10.108, 2.367, 20.485], [8.231, 2.388, 16.983], [2.136, 9.363, 20.695], [4.543, 2.365, 18.369], [4.42, 5.817, 18.391], [0.654, 2.2, 16.921], [9.828, 5.919, 18.273], [0.687, 9.429, 16.92], [3.602, 9.362, 22.092], [6.266, 0.619, 20.99], [7.381, 2.37, 20.693], [4.854, 5.868, 20.508], [6.266, 7.617, 20.991], [3.424, 4.011, 18.539], [4.897, 0.616, 22.465], [8.337, 5.807, 16.764], [7.712, 4.119, 22.509], [9.796, 9.336, 18.365], [5.964, 4.066, 18.914], [0.725, 4.271, 18.511], [7.379, 9.368, 20.695], [6.611, 7.61, 14.912], [3.602, 2.361, 22.092], [8.858, 2.367, 22.073], [10.151, 7.617, 22.44], [7.71, 0.62, 22.508], [10.107, 5.866, 20.485], [3.6, 5.862, 22.09], [4.853, 9.367, 20.509], [0.768, 7.555, 18.798], [1.95, 0.572, 17.269], [2.454, 7.611, 22.509], [8.722, 4.184, 18.709], [2.454, 4.112, 22.508], [4.897, 7.613, 22.465], [1.022, 0.612, 20.973], [6.606, 9.959, 12.846], [2.007, 7.722, 17.152], [1.022, 4.112, 20.97], [3.452, 0.621, 18.676], [2.453, 0.612, 22.513], [7.218, 4.185, 17.341], [8.858, 5.866, 22.073], [1.992, 3.891, 16.888], [0.315, 6.621, 16.423], [10.152, 4.114, 22.441], [8.77, 0.59, 18.628], [10.149, 0.617, 22.441], [4.897, 4.116, 22.466], [5.835, 5.826, 16.988], [4.854, 2.369, 20.509], [5.996, 0.652, 18.691], [3.454, 7.636, 18.63], [4.572, 9.346, 18.378], [2.86, 5.842, 16.932], [2.136, 2.361, 20.694], [7.153, 7.557, 17.112], [1.021, 7.613, 20.97], [8.857, 9.366, 22.073], [7.288, 0.539, 17.119], [7.38, 5.867, 20.693], [9.721, 8.267, 14.508], [7.429, 2.952, 14.283], [7.712, 7.617, 22.507], [6.266, 4.118, 20.991], [10.107, 9.367, 20.485], [5.321, 4.478, 14.15], [0.765, 0.597, 18.899], [8.689, 7.576, 18.582], [6.38, 6.062, 13.606], [1.324, 9.916, 13.629], [5.696, 2.838, 16.703], [9.895, 9.707, 13.068], [3.165, 9.403, 16.818], [5.997, 7.683, 18.828], [3.347, 2.854, 11.975], [5.799, 9.221, 16.762], [6.328, 0.699, 15.305], [5.5, 2.568, 14.699], [5.638, 9.438, 14.527], [3.193, 2.215, 16.679]]}, "structure_after_r2SCAN": {"cell_angstrom": [10.5, 10.5, 28.0], "elements": "O Si Si Si O O O Si O O O O O O O Si O O Si Si O O Si O O Si O O Si O Si O Si O Si O O O Si O O O O O Si Si O O O Si O O O O Si O O Si O O O O O Si O Si O Si Si Si O O O O Hf O O O Hf Hf O Hf O Hf Hf O O Hf O O O O Hf O O O O Hf Hf O O O Hf O O Hf O O O O Hf O Hf Hf O O Hf Hf Hf O O O O O O O O O Hf O O Hf Hf Hf Hf O O O O Hf O O O O Zr O O Zr O O O O O Zr Zr O", "tags": "000101011001010100111011011100010111100000010000100101010111101011000101121212111112222212121112122222221121222112121211212212111121221211222111111111111111", "positions_angstrom": [[7.743, 0.365, 5.821], [9.655, 6.299, 8.44], [7.18, 1.645, 6.696], [8.218, 7.182, 11.153], [1.966, 5.513, 6.023], [2.639, 4.108, 9.861], [10.245, 7.582, 7.654], [2.864, 9.272, 10.479], [2.669, 0.447, 11.006], [6.762, 8.245, 5.626], [7.498, 1.3, 8.274], [7.517, 1.989, 12.121], [8.402, 5.485, 7.789], [4.195, 1.082, 13.487], [0.429, 5.288, 8.361], [8.397, 2.462, 13.461], [3.124, 0.401, 7.047], [3.268, 7.054, 7.785], [2.213, 8.777, 13.225], [2.007, 3.639, 11.241], [6.813, 7.734, 10.471], [9.973, 4.476, 6.069], [5.282, 7.503, 10.911], [4.414, 8.874, 10.599], [5.882, 6.712, 7.614], [0.126, 7.135, 14.597], [8.977, 8.389, 11.871], [7.351, 10.42, 10.358], [1.796, 0.036, 7.917], [5.55, 1.588, 6.496], [4.544, 6.226, 8.372], [0.857, 2.532, 10.996], [3.195, 3.532, 8.464], [9.184, 6.633, 9.944], [0.346, 4.505, 13.446], [9.707, 3.393, 13.16], [10.106, 5.92, 13.699], [1.057, 1.199, 8.812], [6.973, 10.341, 8.823], [4.412, 6.795, 5.487], [4.245, 4.676, 7.989], [9.366, 8.758, 5.635], [4.045, 2.17, 8.572], [5.135, 6.969, 12.418], [7.913, 9.271, 6.215], [8.308, 4.665, 6.392], [7.144, 5.593, 5.588], [2.264, 9.379, 8.963], [1.311, 4.746, 12.143], [2.872, 6.86, 6.207], [5.365, 10.351, 8.465], [4.63, 6.378, 9.952], [7.734, 9.245, 7.864], [2.072, 8.418, 11.599], [6.051, 6.814, 6.002], [-0.087, 10.578, 11.105], [7.751, 3.126, 6.366], [6.687, 0.681, 11.616], [3.746, 8.993, 13.579], [5.212, 1.219, 11.132], [1.319, 4.239, 14.694], [1.903, 3.441, 7.452], [7.701, 6.022, 12.202], [0.908, 4.65, 6.929], [1.703, 7.569, 14.235], [3.836, 1.376, 11.946], [0.64, 10.018, 6.946], [0.274, 8.526, 6.455], [4.538, 0.976, 7.614], [0.922, 1.056, 10.439], [1.712, 7.989, 5.817], [8.98, 1.011, 13.955], [8.451, 9.513, 16.481], [2.334, 5.991, 20.234], [10.02, 2.482, 17.92], [10.307, 2.496, 20.027], [8.548, 2.484, 16.494], [2.334, 9.491, 20.237], [4.735, 2.495, 18.004], [4.693, 5.936, 17.891], [0.948, 2.322, 16.496], [9.973, 6.042, 17.889], [0.881, 9.548, 16.491], [3.8, 9.49, 21.634], [6.464, 0.747, 20.532], [7.58, 2.498, 20.235], [5.052, 5.996, 20.05], [6.464, 7.745, 20.533], [3.633, 4.144, 18.078], [5.095, 0.744, 22.007], [8.502, 5.957, 16.331], [7.91, 4.247, 22.051], [9.961, 9.488, 17.929], [6.19, 4.278, 18.435], [0.935, 4.386, 18.101], [7.577, 9.496, 20.237], [6.609, 7.75, 14.604], [3.8, 2.49, 21.634], [9.057, 2.495, 21.615], [10.349, 7.745, 21.982], [7.909, 0.748, 22.05], [10.305, 5.994, 20.027], [3.799, 5.99, 21.632], [5.052, 9.496, 20.051], [0.966, 7.697, 18.374], [2.12, 0.671, 16.757], [2.652, 7.74, 22.051], [8.912, 4.276, 18.215], [2.652, 4.24, 22.05], [5.095, 7.742, 22.008], [1.22, 0.74, 20.515], [6.591, 9.999, 12.704], [2.193, 7.817, 16.711], [1.22, 4.24, 20.512], [3.615, 0.771, 18.142], [2.652, 0.74, 22.055], [7.461, 4.248, 16.784], [9.057, 5.994, 21.615], [2.187, 4.08, 16.463], [0.461, 6.657, 16.138], [10.35, 4.242, 21.983], [8.951, 0.747, 18.211], [10.347, 0.745, 21.983], [5.095, 4.244, 22.008], [5.998, 5.849, 16.349], [5.053, 2.497, 20.051], [6.18, 0.75, 18.32], [3.65, 7.75, 18.16], [4.732, 9.473, 17.956], [3.094, 5.975, 16.453], [2.335, 2.489, 20.236], [7.354, 7.711, 16.644], [1.219, 7.741, 20.512], [9.056, 9.494, 21.615], [7.439, 0.741, 16.686], [7.579, 5.996, 20.236], [9.688, 8.397, 14.436], [7.341, 3.408, 14.321], [7.91, 7.745, 22.049], [6.464, 4.246, 20.533], [10.305, 9.495, 20.027], [4.984, 4.432, 13.953], [0.965, 0.71, 18.424], [8.877, 7.722, 18.146], [6.307, 5.951, 13.626], [1.212, 10.013, 13.464], [6.004, 2.747, 16.494], [9.728, 9.858, 12.995], [3.383, 9.505, 16.313], [6.168, 7.695, 18.337], [3.212, 2.846, 11.986], [5.981, 9.378, 16.418], [6.312, 0.842, 14.943], [5.189, 2.612, 14.607], [5.517, 9.538, 14.307], [3.503, 2.435, 16.059]]}, "run_times": ["melt and quench of 2 cells with the learned potential PET-MAD, 64 runs (156 atoms): 1,876 to 5,556 s each on 4 vCPUs (AMD EPYC, Intel Xeon).", "r²SCAN relaxation, 128 runs (156 atoms): 100 to 693 s each on 16 vCPUs (AMD EPYC, Intel Xeon).", "HSE06 single point, 4 runs (156 atoms): 367 to 879 s each on 16 vCPUs (AMD EPYC, Intel Xeon)."]}